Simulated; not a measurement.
{"formula": "Rb3K4AgF8", "space_group": "C2/m", "property": "relaxed structure and formation energy", "method": {"name": "r²SCAN", "program": "dft", "known_error": "On oxides and halides in our tests, it missed measured formation enthalpies by 0.07 eV per atom and volumes by 1% on average. Its competing phases and elements may have used any of our builds. Put on one zero, their energies agreed within 0.13 meV per atom in nine of ten, but about one magnetic run in fifty ended in another state."}, "notes": ["A learned potential took the relaxation's first steps, and DFT finished it. No distortion of lower symmetry was looked for, except any that an order of spins or orbitals brings, so the crystal may be unstable against one.", "The hull is built from a list of measured and predicted phases of these elements, in the same method. Most of those were relaxed by a learned potential and then loosely by DFT, which in a few left the potential's cell as it was.", "In our tests the cohesive energies of 22 transition metals missed by 0.4 eV per atom on average, and a compound carries its elements' errors in proportion.", "A label such as Rb1 counts that element's sites, in the structure's order.", "The formation energy is relative to bcc Rb, bcc K, fcc Ag and F₂ molecules.", "Our list of phases has no other structure of this formula, so none was compared.", "r²SCAN puts Cu's and Ag's filled d levels too high, so such a compound's gap is typically 1 to 2 eV too narrow, and can close."], "caution": "Some of these results are doubtful; see the notes after them.", "values": {"formation_energy_eV_per_atom": -2.659, "energy_above_hull_meV_per_atom": 32, "cohesive_energy_eV_per_atom": 3.63, "band_gap_eV": 3.78, "density_g_per_cm3": 3.58, "volume_Å3_per_atom": 19.52, "magnetic_order": "none", "dimensions_of_bonding": 3, "is_polar": false, "nearest_neighbours_Å": {"Ag–F": 2.55, "K–F": 2.63, "Rb–F": 2.74}, "neighbours": {"Rb1 and Rb2": "6 F at 2.74 to 2.77 Å [RbF₆ octahedron, angles 85 to 95°]", "K1": "6 F (2 at 2.65 and 4 at 2.82 Å) [KF₆ octahedron]", "K2 and K3": "6 F at 2.63 to 2.66 Å [KF₆ octahedron, angles 84 to 96°]", "Ag": "6 F (4 at 2.55 and 2 at 2.77 Å) [AgF₆ octahedron]", "F1": "3 K (2 at 2.63 and 1 at 2.65 Å), 2 Rb at 2.74 Å and 1 Ag at 2.77 Å", "F2": "3 K (2 at 2.63 and 1 at 2.65 Å) and 3 Rb (2 at 2.74 and 1 at 2.77 Å)", "F3": "1 Ag at 2.55 Å, 3 K (1 at 2.63, 1 at 2.66 and 1 at 2.82 Å) and 2 Rb at 2.74 and 2.77 Å"}, "shortest_distances_of_other_pairs_Å": {"Rb–Rb": 3.8, "Rb–Ag": 3.8, "K–K": 3.8, "Rb–K": 3.8, "K–Ag": 3.8}, "lowest_mixture_of_other_formulas": [{"formula": "KF", "space_group": "Fm-3m", "share_of_atoms": 0.475, "formation_energy_eV_per_atom": -2.929, "structure_is_from": "the Materials Project"}, {"formula": "RbF", "space_group": "Fm-3m", "share_of_atoms": 0.35, "formation_energy_eV_per_atom": -2.87, "structure_is_from": "the Materials Project"}, {"formula": "KAg4F4", "space_group": "I4/m", "share_of_atoms": 0.113, "formation_energy_eV_per_atom": -1.479, "structure_is_from": "our own calculations"}, {"formula": "RbAgF3", "space_group": "I4/mcm", "share_of_atoms": 0.062, "formation_energy_eV_per_atom": -2.067, "structure_is_from": "the Materials Project"}], "energy_above_that_mixture_meV_per_atom": 32}, "structure": {"cell": {"a": 13.185, "b": 7.591, "c": 7.594, "beta": 124.75}, "sites": [["Rb", "2a", 0, 0, 0], ["Rb", "4e", 0.25, 0.25, 0], ["K", "2c", 0, 0, 0.5], ["K", "2d", 0, 0.5, 0.5], ["K", "4f", 0.25, 0.25, 0.5], ["Ag", "2b", 0, 0.5, 0], ["F", "4i", 0.2444, 0, 0.7339], ["F", "4i", 0.2554, 0, 0.2663], ["F", "8j", 0.005, 0.2673, 0.2479]], "relaxed_in": "r²SCAN", "before_relaxation": {"source": "a calculated one from the Alexandria database", "space_group": "C2/m", "cell": {"a": 13.49, "b": 7.726, "c": 7.717, "beta": 124.55}, "sites": [["Rb", "2a", 0, 0, 0], ["Rb", "4e", 0.25, 0.25, 0], ["K", "2c", 0, 0, 0.5], ["K", "2d", 0, 0.5, 0.5], ["K", "4f", 0.25, 0.25, 0.5], ["Ag", "2b", 0, 0.5, 0], ["F", "4i", 0.2373, 0, 0.7275], ["F", "4i", 0.2545, 0, 0.2643], ["F", "8j", 0.0042, 0.2683, 0.2452]]}}, "notes_on_the_results": {"notes": ["No moments survive from a start with parallel spins.", "Whether the band gap is direct is left open, since the calculated cell is nearly 4 copies of a smaller one, whose bands it folds together."]}, "run_times": {"relaxation_and_ground_state": ["The learned potential PET-MAD, first guess at the structure, which DFT may not use (16 atoms): 8 s on 4 vCPUs (AMD EPYC).", "r²SCAN single point (16 atoms, 3×3×3 k-mesh, spin-polarised): 8 s on 4 vCPUs (AMD EPYC).", "r²SCAN relaxation, 2 runs (16 atoms): 10 s (5×5×5 k-mesh, 2 steps) and 11 s (3×3×3 k-mesh, 5 steps) on 16 vCPUs (Intel Xeon).", "r²SCAN single point with band energies, 2 runs (16 atoms, 3×3×3 k-mesh): 10 s (bands at 45 k-points) and 12 s (bands at 89 k-points) on 16 vCPUs (Intel Xeon).", "Together these used 13 vCPU-minutes."]}}